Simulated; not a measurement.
{"formula": "CuSO4", "space_group": "P-42c", "property": "magnetic ground state among collinear orders", "method": {"name": "r²SCAN", "program": "dft", "known_error": "On insulators without a U in our tests, it told rightly whether a magnet has a net moment or is an antiferromagnet in 124 of 135, missed measured ordered moments by 0.4 μB on average, and gave an order to 9 of 22 that really have none. Its competing phases and elements may have used any of our builds. Put on one zero, their energies agreed within 0.13 meV per atom in nine of ten, but about one magnetic run in fifty ended in another state."}, "notes": ["The moments are spins alone, and a site's is that within a sphere whose radius is about 0.4 of its atom's shortest bond."], "caution": "Some of these results are doubtful; see the notes after them.", "values": {"magnetic_order": "antiferromagnetic", "kind_of_order_is_decided_in_this_method": true, "net_moment_μB_per_formula_unit": 0.0, "site_moments_μB": {"Cu": [0.66, -0.66], "O": [0.03, -0.03]}, "list_of_orders": [{"order": "the ground state's order (spins opposed in all of the Cu–Cu pairs at 3.13 Å and none at 4.95 Å)", "energy_meV_per_magnetic_atom": -28}, {"order": "spins opposed in half of the Cu–Cu pairs at 3.13 Å and half at 4.95 Å", "energy_meV_per_magnetic_atom": -28}, {"order": "spins opposed in none of the Cu–Cu pairs at 3.13 Å and all at 4.95 Å", "energy_meV_per_magnetic_atom": -28}, {"order": "spins opposed in half of the Cu–Cu pairs at 3.13 Å and none at 4.95 Å", "energy_meV_per_magnetic_atom": -14.5}, {"order": "parallel spins", "energy_meV_per_magnetic_atom": 0}]}, "structure": {"cell": {"a": 4.955, "c": 6.252}, "sites": [["Cu", "2e", 0, 0, 0], ["S", "2b", 0.5, 0, 0.25], ["O", "8n", 0.1741, 0.3246, 0.6154]], "relaxed_in": "r²SCAN", "starting_structure": "a calculated one from the Alexandria database"}, "ground_state": {"method": "r²SCAN", "program": "dft", "energy_above_hull_meV_per_atom": 110}, "notes_on_the_results": {"notes": ["By their coarse meshes of k-points, the list's energies can be several meV off.", "The crystal's relaxation moved far from the starting structure.", "The crystal lies 110 meV per atom above another structure of this formula, a measured one (COD 9009830) in space group Pnma.", "Spins are opposed in all of the Cu–Cu pairs at 3.13 Å. The spins form alternating (001) layers, 3.1 Å apart.", "This is the lowest state found from 16 collinear starts. The list's distances and energies, per Cu, are from rougher runs with fewer k-points, on the structure relaxed from parallel spins. With the full k-points, and relaxed only where that promised a gain, this state lies 28 meV per Cu below parallel spins. Relaxing this order promised next to no gain, so its structure is the one to which the parallel start relaxed. The list leaves out further states, from −14.2 up.", "Without a U, the gap in r²SCAN of a compound with moments on an open d shell can be several times too narrow."]}}